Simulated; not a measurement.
{"formula": "Cs2RbAg3Sb2", "space_group": "R-3m", "property": "relaxed structure and formation energy", "method": {"name": "r²SCAN+rVV10", "program": "dft"}, "notes": ["A learned potential took the relaxation's first steps, and DFT finished it. No distortion of lower symmetry was looked for, except any that an order of spins or orbitals brings, so the crystal may be unstable against one.", "The values with spin–orbit coupling rest on a further run, with no atom moved. All the others leave it out.", "The hull is built from a list of measured and predicted phases of these elements, in the same method. Most of those were relaxed by a learned potential and then loosely by DFT, which in a few left the potential's cell as it was.", "In our tests the cohesive energies of 22 transition metals missed by 0.4 eV per atom on average, and a compound carries its elements' errors in proportion.", "The formation energy is relative to bcc Cs, bcc Rb, fcc Ag and rhombohedral Sb.", "Our list of phases has no other structure of this formula, so none was compared.", "The gap in r²SCAN+rVV10 is typically 20 to 30% too narrow, by our tests."], "structure": {"cell": {"a": 6.561, "c": 22.902}, "sites": [["Cs", "6c", 0, 0, 0.4143], ["Rb", "3a", 0, 0, 0], ["Ag", "9d", 0.5, 0, 0.5], ["Sb", "6c", 0, 0, 0.2509]], "relaxed_in": "r²SCAN+rVV10", "before_relaxation": {"source": "a calculated one from the Open Quantum Materials Database", "space_group": "R-3m", "cell": {"a": 6.695, "c": 23.124}, "sites": [["Cs", "6c", 0, 0, 0.4129], ["Rb", "3a", 0, 0, 0], ["Ag", "9d", 0.5, 0, 0.5], ["Sb", "6c", 0, 0, 0.25]]}}, "values": {"formation_energy_eV_per_atom": -0.385, "energy_above_hull_meV_per_atom": 33, "cohesive_energy_eV_per_atom": 2.57, "band_gap_eV": 1.53, "gap_is_direct": false, "least_direct_gap_eV": 1.75, "density_g_per_cm3": 5.36, "volume_Å3_per_atom": 35.58, "magnetic_order": "none", "formation_energy_with_spin_orbit_eV_per_atom": -0.385, "band_gap_with_spin_orbit_eV": 1.5, "least_direct_gap_with_spin_orbit_eV": 1.74, "dimensions_of_bonding": 3, "is_polar": false, "nearest_neighbours_Å": {"Ag–Sb": 2.7, "Cs–Sb": 3.74, "Cs–Rb": 4.22}, "neighbours": {"Cs": "4 Sb (1 at 3.74 and 3 at 3.79 Å), 6 Ag at 3.82 Å, 1 Cs at 3.93 Å and 3 Rb at 4.22 Å", "Rb": "6 Cs at 4.22 Å, 6 Sb at 4.23 Å and 6 Ag at 4.26 Å", "Ag": "2 Sb at 2.70 Å (180° apart), 4 Ag at 3.28 Å, 4 Cs at 3.82 Å and 2 Rb at 4.26 Å", "Sb": "3 Ag at 2.70 Å, 4 Cs (1 at 3.74 and 3 at 3.79 Å) and 3 Rb at 4.23 Å"}, "lowest_mixture_of_other_formulas": [{"formula": "Cs3Ag3Sb2", "space_group": "R-3m", "share_of_atoms": 0.5, "formation_energy_eV_per_atom": -0.42, "structure_is_from": "OQMD"}, {"formula": "CsRb2Ag3Sb2", "space_group": "R-3m", "share_of_atoms": 0.5, "formation_energy_eV_per_atom": -0.416, "structure_is_from": "OQMD"}], "energy_above_that_mixture_meV_per_atom": 33}, "notes_on_the_results": {"notes": ["No moments survive from a start with parallel spins.", "The band gap is indirect, from a point near k = (0.21, 0.39, 1) to the zone-boundary point k = (0, 0, 1.5). The least direct gap lies at the zone-boundary point k = (0, 0.5, 1). Here k is in the reciprocal axes of the conventional cell."], "on_the_method": {"known_error": "On compounds with a large volume per atom in our tests, it missed measured formation enthalpies by 0.06 eV per atom and volumes by 1.7% on average. Its competing phases and elements may have used any of our builds. Put on one zero, their energies agreed within 0.13 meV per atom in nine of ten, but about one magnetic run in fifty ended in another state."}}, "run_times": {"relaxation_and_ground_state": ["The learned potential PET-MAD, first guess at the structure, which DFT may not use (8 atoms): 17 s on 4 vCPUs (AMD EPYC).", "r²SCAN+rVV10 single point, 2 runs (8 atoms): 6 s (25 k-points) and 8 s (36 k-points, spin-polarised) on 4 vCPUs (Intel Xeon).", "r²SCAN+rVV10 relaxation (8 atoms, 36 k-points, 6 steps): 12 s on 4 vCPUs (Intel Xeon).", "r²SCAN+rVV10 relaxation (8 atoms, 196 k-points, 4 steps): 10 s on 16 vCPUs (Intel Xeon).", "r²SCAN+rVV10 single point with band energies, 2 runs (8 atoms, 36 k-points): 13 s (bands at 28 k-points) and 17 s (bands at 40 k-points) on 4 vCPUs (Intel Xeon).", "r²SCAN+rVV10+SOC single point with band energies (8 atoms, 25 k-points, bands at 9 k-points): 6 s on 16 vCPUs (AMD EPYC).", "Together these used 9.1 vCPU-minutes."]}}